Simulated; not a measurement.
{"formula": "BaPr2MnS5", "space_group": "I4/mcm", "property": "band gap", "method": {"name": "HSE06, without phonons or spin–orbit coupling", "program": "our DFT code", "known_error": "In our tests on eight chalcogenides of divalent manganese, HSE06 missed the measured gap by 0.3 eV on average, and was about 1 eV too narrow in the one oxide."}, "notes": ["Real 4f levels can lie within the gap, and absorb light below it.", "Coordinates of k are in the reciprocal axes of the conventional cell.", "The remaining notes are on the crystal's structure and ground state.", "Pr is calculated as trivalent, with its 4f electrons held in the core, so their moment and levels are left out. Its PAW file is pslibrary's, regenerated with an added f projector that was set by agreement with VASP.", "r²SCAN can choose the wrong magnetic order, or give one to a crystal that really has none."], "values": {"band_gap_eV": 2.11, "gap_type": "direct", "valence_top_at": "zone-boundary point k = (0, 0, 1)", "conduction_bottom_at": "zone-boundary point k = (0, 0, 1)", "least_direct_gap_eV": 2.11}, "structure": {"cell": {"a": 7.963, "c": 13.801}, "sites": [["Ba", "4a", 0, 0, 0.25], ["Pr", "8h", 0.1618, 0.6618, 0], ["Mn", "4b", 0, 0.5, 0.25], ["S", "4c", 0, 0, 0], ["S", "16l", 0.1508, 0.6508, 0.3659]], "relaxed_in": "r²SCAN", "starting_structure": "a measured one from the Crystallography Open Database"}, "ground_state": {"method": "r²SCAN", "program": "our DFT code", "energy_above_hull_meV_per_atom": 0, "band_gap_eV": 1.41, "magnetic_order_without_4f_moments": "antiferromagnetic"}, "notes_on_the_results": {"notes": ["The valence bands are as high at Γ, to within 0.01 eV."]}, "run_times": {"this_property": ["Our DFT code, HSE06 single point with band energies (18 atoms, 16 k-points, bands at 3 k-points, spin-polarised): 3.8 min on 16 vCPUs (AMD EPYC)."]}}